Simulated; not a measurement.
{"formula": "Mg5CrSe6", "space_group": "C2/m", "property": "refractive index and optical absorption", "method": {"name": "r²SCAN by independent particles, moved to HSE06's gap, without excitons, local fields, phonons or spin–orbit coupling", "program": "dft", "known_error": "We have no test on magnets, and in our tests on 54 other crystals with direct gaps over 1.2 eV, it missed the refractive index measured below the gap by 3% on average."}, "notes": ["HSE06 can open a false gap in a magnetic chalcogenide, pnictide or intermetallic compound of V, Cr, Fe, Co or Ni that is really a metal, or make a real gap far too wide: in one of our tests three times the measured one.", "The onsets share the error of HSE06's gap. In our tests on 44 magnetic insulators of 3d metals, HSE06 missed the measured gap, mostly an edge of absorption, by 0.7 eV on average, and was usually too wide.", "The remaining notes are on the crystal's structure and ground state.", "r²SCAN can choose the wrong magnetic order, or give one to a crystal that really has none.", "r²SCAN puts the magnetic metals Cr, Fe and Co too low in energy beside many of their compounds, so this crystal's energy above the hull may be too high."], "caution": "Some of these results are doubtful; see the notes after them.", "structure": {"cell": {"a": 6.655, "b": 11.627, "c": 6.652, "beta": 108.62}, "sites": [["Mg", "2a", 0, 0, 0], ["Mg", "4g", 0, 0.3332, 0], ["Mg", "4h", 0, 0.1682, 0.5], ["Cr", "2d", 0, 0.5, 0.5], ["Se", "4i", 0.2593, 0, 0.741], ["Se", "8j", 0.2543, 0.3341, 0.7522]], "relaxed_in": "r²SCAN", "starting_structure": "a calculated one from the Alexandria database"}, "values": {"refractive_index_at_long_wavelengths": 2.4, "electronic_permittivity": 5.77, "refractive_index_at_589_nm": 2.39, "refractive_index_at_589_nm_by_polarisation": {"at 30° from c": 2.27, "along b": 2.38, "at 11° from a": 2.51}, "birefringence_at_long_wavelengths": 0.017, "birefringence_at_589_nm": 0.237, "abbe_number": null, "onset_of_direct_absorption_at_1_per_μm_eV": 1.8, "onset_above_band_gap_eV": 0.09, "onset_of_direct_absorption_at_10_per_μm_eV": 3.76, "direct_absorption_at_589_nm_per_μm": 0.4, "efficiency_of_an_ideal_solar_cell_0.5_μm_thick_by_direct_absorption_percent": 12.2}, "ground_state": {"method": "r²SCAN", "program": "dft", "energy_above_hull_meV_per_atom": 45, "magnetic_order": "antiferromagnetic"}, "notes_on_the_results": {"notes": ["Every transition is moved up by 1.30 eV, which makes the least direct gap 1.75 eV, as in HSE06. The band gap in HSE06 is 1.71 eV, and without phonons nothing is absorbed between the two.", "The transition across r²SCAN's least direct gap is forbidden or nearly so: its Kane energy 2|p|²/m is under 0.01 eV. The first transition at that point whose mean Kane energy is 1 eV or more lies 2.51 eV higher.", "Some polarisation reaches 1 per μm at 1.78 eV, but from 2.11 to 2.87 eV none does, and only at 2.99 eV do they all. The first polarisation lies along b and the last nearly perpendicular to the ab plane, 90° apart. In between, the strongest absorption falls back to 0.00 per μm, at 2.24 eV.", "Up to 9 eV, the mean ε₂, smoothed by 0.1 eV, has peaks of 0.66 at 1.9 eV and 12 at 7.5 eV.", "Light of 589 nm lies above the direct gap, so the index there is the real part of a complex one, which we haven't tested and which can change fast with the wavelength. The mean index doesn't rise from 656 nm to 486, where it is 2.56 and 2.56, so it has no Abbe number.", "Sunlight (AM1.5G) offers 22.3 mA/cm² above the band gap of 1.71 eV, of which a film 500 nm thick on a mirror, with no reflection at its front, absorbs 9.6. With only the radiative loss of a perfect absorber with that gap, a film's efficiency would be 12.2%. That is as uncertain as the absorption near the edge.", "The shift exceeds the gap that it corrects, so the strength of the absorption near the edge is uncertain. Where that absorption is strong, the index is uncertain too, even at long wavelengths. In a magnet one shift for all transitions is crude, and those within an ion's own shell, which colour many such crystals, are missing.", "A weaker band lies below the main absorption, and the onset at 1 per μm may be either's.", "The remaining notes are on the crystal's structure and ground state.", "Without a U, the gap in r²SCAN of a compound with moments on an open d shell can be several times too narrow."]}, "run_times": {"this_property": ["HSE06 single point with band energies (24 atoms, 18 k-points, bands at 8 k-points, spin-polarised): 61 s on 32 vCPUs (AMD EPYC).", "r²SCAN single point with independent-particle optics (24 atoms, 256 k-points, 264 bands, k·p interpolation between the k-points, spin-polarised): 4.3 min on 16 vCPUs (AMD EPYC).", "r²SCAN single point with independent-particle optics (24 atoms, 256 k-points, 1 k-point for the optics, 40 empty bands, spin-polarised): 97 s on 16 vCPUs (AMD EPYC).", "Together these used 2.1 vCPU-hours."]}}